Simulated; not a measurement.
{"step": "Pt(MeCp)* → Pt* + (MeCp)*", "abbreviations": {"MeCp": "methylcyclopentadienyl, C6H7"}, "face": "Pt(111)", "about": "Part of a network of reactions for the thermal atomic layer deposition of Pt on itself. The slab was cut from the crystal at rev-vdW-DF2's lattice (a = 3.954 Å), and is 6.8 Å thick, with its lowest 50% of atoms held. In rev-vdW-DF2's tests of this slab with Cl, CO and an adatom, a finer k-mesh than the energies' moved an energy of adsorption by up to 0.02 eV (1.5%), a wider cell (where the site was the same) by 0.03 eV (1.7%), and more held layers by 0.04 eV (2.7%), where the percentages are of those energies' mean size.", "method": "Plane-wave PAW DFT in our DFT code. rev-vdW-DF2 made the structures and vibrations, from starts that learned potentials proposed, and r²SCAN+rVV10, optB88-vdW and RPBE are single points on those structures. optB88-vdW is close kin to rev-vdW-DF2, so their agreement shows little, and RPBE has no dispersion, so it binds large fragments too weakly. A star marks what is adsorbed. Each fragment is alone in its cell on a clean face, where a film that grows is crowded and rough. Energies are electronic, with no zero-point energy unless they say so. The slab is Pt76, with its lowest 38 atoms held, in a cell of 1.29 nm² by 25 Å, with a dipole correction. Its k-mesh is 2×2 shifted for structures and 3×3 shifted for energies, which are extrapolated from a Gaussian smearing of 0.2 eV. Each energy had a search for lower electronic states. rev-vdW-DF2's also tested for a magnet, and the other methods have spin only where it found one. Wavenumbers are with the slab held still, so by the reduced mass the stretch of a bond to one of its atoms is too low, by up to about half where that atom is much the lighter. Reactants and products are each at their lowest found, and apart, from runs that aren't among those timed here. Atoms count as bonded within 1.22 times the sum of their covalent radii plus 0.1 Å, and hollows of different stacking aren't told apart.", "search": "The learned potential PET-MAD began 32 scans, and refined the lowest, which it also tried at 24 other places. Another learned potential climbed from 32 copies of the lowest tops. DFT tried 4 of the lowest paths, and a lower one may exist. Moves between sites and conformers are taken to be faster than the step. One calculator jumped between all these structures, which is the likely cause of any warning on its trajectory's energy.", "known_errors": ["Against 15 barriers of small molecules on Ru, Rh, Ir and NiAl, derived from measurements (three are those of functionals that match molecular beams, one of them RPBE), the mean absolute error was 0.41 eV (46% of the mean size) in rev-vdW-DF2, 0.50 (55%) in r²SCAN+rVV10, 0.35 (39%) in optB88-vdW and 0.16 (18%) in RPBE. On average rev-vdW-DF2 put the 7 from the gas 0.56 eV (77%) too low, the 5 splittings on the surface 0.29 eV (31%) too low and the 3 recombinations 0.28 eV (22%) too high. In rev-vdW-DF2, 29 differences between them of over 0.2 eV (0.87 on average) were 58% off, and 86% had the right sign. So rev-vdW-DF2 missed our pass mark (0.2 eV and 25%, with differences under 50% off and 85% right in sign). RPBE met it. Trends between faces are barely tested. No measured case had a halogen, a precursor or a large ligand, or was on Mo or a silicide.", "In all 26 whole reactions that were checked against tabulated enthalpies (of metal halides, carbonyls and RuO₄), all four methods put the way from the gaseous precursor to the film too far uphill, by a mean 1.6 to 1.9 eV a molecule (47% to 57% of the mean size). Their spread doesn't show this error, and how it's shared among the steps is unknown.", "A random 162 steps were searched again on PET-MAD alone, about three times as hard and from another seed. In rev-vdW-DF2 its top was over 0.1 eV lower (about 14% of a typical barrier) in 24, and that much higher in 11. Only 10 of the lower ones were converged saddles that lead to the products, and those were at most 0.5 eV lower.", "As a test of the program alone, VASP made r²SCAN+rVV10 single points on the same structures for 1099 steps of smaller fragments without spin. Its barriers differed from our DFT code's by a mean 0.004 eV (0.6% of their mean size), and by at most 0.03."], "outcome": "The top is a saddle that was converged on DFT's forces, with a negative curvature along its mode. DFT relaxations from its two sides gave the structures before and after it. Those could stop at 0.05 eV/Å, so either may be a shelf and no true minimum.", "top_above_the_reactants_eV": {"rev-vdW-DF2": 0.6, "r²SCAN+rVV10": 0.43, "optB88-vdW": 0.71, "RPBE": 1.51, "range": "1.08 eV, 133% of their mean size (0.28 eV without RPBE)"}, "reaction_energy_eV": {"rev-vdW-DF2": 0.16, "r²SCAN+rVV10": -0.06, "optB88-vdW": 0.26, "RPBE": 0.96, "range": "1.02 eV, 283% of their mean size (0.32 eV without RPBE)", "signs": "differ"}, "rates": {"about": "By transition-state theory, at kT/h over the highest in free energy of the top and the two sides, with no tunnelling, diffusion or count of equivalent paths. Where two fragments meet, a constant is per site, and is to be multiplied by both coverages. The adsorbate's atoms vibrate harmonically on a rigid slab, with imaginary modes and those under 50 cm⁻¹ raised to that, which understates the entropy of what is loosely bound.", "°C": [200, 300, 400], "forward": {"rev-vdW-DF2_zero_point_change_to_the_top_eV": -0.07, "rev-vdW-DF2_prefactor_over_the_top_at_300_°C_per_s": "1.1e+11", "log10_rate_constant_per_s": {"rev-vdW-DF2": [5.4, 6.4, 7.1], "r²SCAN+rVV10": [7.2, 7.9, 8.3], "optB88-vdW": [4.2, 5.4, 6.2], "RPBE": [-4.2, -1.6, 0.3], "range": [11.4, 9.5, 8.0], "range_without_RPBE": [3.0, 2.5, 2.1]}}, "backward": {"rev-vdW-DF2_zero_point_change_to_the_top_eV": -0.06, "rev-vdW-DF2_prefactor_over_the_top_at_300_°C_per_s": "2.5e+12", "log10_rate_constant_per_s": {"rev-vdW-DF2": [8.4, 9.1, 9.6], "r²SCAN+rVV10": [7.7, 8.6, 9.2], "optB88-vdW": [8.2, 9.0, 9.5], "RPBE": [7.2, 8.1, 8.8], "range": [1.2, 1.0, 0.8], "range_without_RPBE": [0.7, 0.5, 0.4]}}}, "in_rev-vdW-DF2": {"apart": {"Pt(MeCp)*": "Pt to 3 Pt", "Pt*": "Pt to 3 Pt", "(MeCp)*": "C to 1 Pt (×5)"}, "along_the_path": {"before": {"eV_against_the_top_on_the_structures_mesh": -0.34, "parting_Pt1–C7_Å": 2.06, "bonded": "Pt to 3 Pt; C to 1 Pt (×4)"}, "top": {"eV_against_the_top_on_the_structures_mesh": 0.0, "parting_Pt1–C7_Å": 2.47, "bonded": "Pt to 3 Pt; C to 1 Pt (×5)"}, "after": {"eV_against_the_top_on_the_structures_mesh": -0.16, "parting_Pt1–C7_Å": 3.14, "bonded": "Pt to 3 Pt; C to 1 Pt (×5)"}}, "at_the_top": {"bonds_to_the_slab_Å": {"Pt1–Pt(s)": [2.55, 2.57, 2.64], "C6–Pt(s)": [2.17], "C7–Pt(s)": [2.36], "C9–Pt(s)": [2.21], "C11–Pt(s)": [2.19], "C13–Pt(s)": [2.11]}, "own_bonds_Å": {"C2–C6": 1.5, "Pt1–C7": 2.47, "C6–C7": 1.46, "C7–C9": 1.48, "C9–C11": 1.44, "C6–C13": 1.51, "C11–C13": 1.49}, "bader_charge_e": 0.08, "bader_charges_e": {"Pt1": -0.05, "C2": 0.03, "C6": -0.03, "C7": -0.1, "C9": -0.04, "C11": -0.05, "C13": -0.04}, "work_function_eV": {"clean": 5.95, "with_it": 4.74}, "d_band_centre_of_the_bonded_atoms_when_clean_eV": -2.18, "largest_move_of_a_slab_atom_Å": 0.24, "wavenumbers_cm-1": "68i 86 102 131 135 161 197 232 239 325 376 391 540 602 637 739 785 815 841 895 903 913 949 980 998 1038 1112 1169 1216 1290 1313 1338 1355 1414 1416 2582 2902 2958 3002 3013 3084 3107", "structure_Å": "Pt1 0.00 0.00 1.86; C2 -3.89 -1.55 2.99; H3 -4.78 -2.08 2.60; H4 -4.07 -1.31 4.05; H5 -3.04 -2.24 2.92; C6 -3.64 -0.28 2.23; C7 -2.39 0.45 2.33; H8 -1.62 0.06 3.07; C9 -2.67 1.90 2.25; H10 -1.97 2.65 2.62; C11 -4.09 2.07 2.16; H12 -4.62 2.96 2.50; C13 -4.75 0.74 2.09; H14 -5.64 0.58 2.72; Pt(s) -0.37 -1.70 -0.04; Pt(s) -0.65 1.45 -0.13; Pt(s) 1.94 0.15 0.08; Pt(s) -2.87 -0.47 0.22; Pt(s) -3.23 2.44 0.18; Pt(s) -5.48 0.67 0.11"}}, "run_times": ["a search for a fragment's poses with the learned potential PET-MAD (90 atoms): 881 s on 16 vCPUs (Intel Xeon).", "a search for a step's saddles with the learned potential PET-MAD (90 atoms): 1,983 s on 16 vCPUs (AMD EPYC).", "rev-vdW-DF2 search for a saddle and its ends in our DFT code, with the learned potential PET-MAD choosing the steps, 2 runs (90 atoms): 969 to 1,244 s each on 16 vCPUs (AMD EPYC, Intel Xeon).", "rev-vdW-DF2 relaxation of a slab in our DFT code (76 atoms): 85 s on 16 vCPUs (Intel Xeon).", "rev-vdW-DF2 single point on a slab in our DFT code, with a search for lower electronic states, 3 runs (76 to 90 atoms): 26 to 498 s each on 16 vCPUs (AMD EPYC).", "r²SCAN+rVV10 single point on a slab in our DFT code, with a search for lower electronic states, 2 runs (76 to 90 atoms): 201 to 294 s each on 16 vCPUs (AMD EPYC).", "optB88-vdW single point on a slab in our DFT code, with a search for lower electronic states, 2 runs (76 to 90 atoms): 106 to 124 s each on 16 vCPUs (AMD EPYC).", "RPBE single point on a slab in our DFT code, with a search for lower electronic states, 2 runs (76 to 90 atoms): 68 to 88 s each on 16 vCPUs (AMD EPYC, Intel Xeon).", "searches for saddles and their ends with a learned potential, and not DFT (90 atoms): 6 s on one shared H100.", "rev-vdW-DF2 force constants of an adsorbate by finite differences in our DFT code, 3 runs (90 atoms): 804 to 2,120 s each on 16 vCPUs (AMD EPYC, Intel Xeon)."]}